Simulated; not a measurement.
{"formula": "K2SbF5", "space_group": "Cmcm", "property": "relaxed structure and formation energy", "method": {"name": "r²SCAN", "program": "dft", "known_error": "On oxides and halides in our tests, it missed measured formation enthalpies by 0.07 eV per atom and volumes by 1% on average. Its competing phases and elements may have used one too. Put on one zero, their energies agreed within 0.13 meV per atom in nine of ten, but about one magnetic run in fifty ended in another state."}, "notes": ["The values with spin–orbit coupling rest on a further run, with no atom moved. All the others leave it out.", "The hull is built from a list of measured and predicted phases of these elements, in the same method. Most of those were relaxed by a learned potential and then loosely by DFT, which in a few left the potential's cell as it was.", "A label such as K1 counts that element's sites, in the structure's order.", "The formation energy is relative to bcc K, rhombohedral Sb and F₂ molecules.", "The gap of a halide in r²SCAN is typically 25 to 35% too narrow, by our tests."], "structure": {"cell": {"a": 6.225, "b": 13.275, "c": 6.55}, "sites": [["K", "4c", 0, 0.0612, 0.25], ["K", "4c", 0, 0.7441, 0.25], ["Sb", "4c", 0, 0.411, 0.25], ["F", "4c", 0, 0.2635, 0.25], ["F", "16h", 0.238, 0.381, 0.0337]], "relaxed_in": "r²SCAN", "before_relaxation": {"source": "a measured one from the Crystallography Open Database", "space_group": "Cmcm", "cell": {"a": 6.264, "b": 13.697, "c": 6.51}, "sites": [["K", "4c", 0, 0.0702, 0.25], ["K", "4c", 0, 0.7479, 0.25], ["Sb", "4c", 0, 0.4104, 0.25], ["F", "4c", 0, 0.2698, 0.25], ["F", "16h", 0.2334, 0.3813, 0.0341]]}}, "values": {"formation_energy_eV_per_atom": -2.828, "energy_above_hull_meV_per_atom": 0, "cohesive_energy_eV_per_atom": 3.91, "band_gap_eV": 5.29, "gap_is_direct": false, "least_direct_gap_eV": 5.44, "density_g_per_cm3": 3.62, "volume_Å3_per_atom": 16.91, "magnetic_order": "none", "formation_energy_with_spin_orbit_eV_per_atom": -2.822, "band_gap_with_spin_orbit_eV": 5.26, "least_direct_gap_with_spin_orbit_eV": 5.41, "dimensions_of_bonding": 3, "is_polar": false, "nearest_neighbours_Å": {"Sb–F": 1.96, "K–F": 2.59}, "neighbours": {"K1": "9 F (4 at 2.59, 1 at 2.69 and 4 at 3.22 Å)", "K2": "12 F at 2.82 to 3.28 Å [distorted KF₁₂ cuboctahedron]", "Sb": "5 F (1 at 1.96 and 4 at 2.09 Å)", "F1": "1 Sb at 1.96 Å and 5 K (1 at 2.69, 2 at 3.12 and 2 at 3.28 Å)", "F2": "1 Sb at 2.09 Å and 4 K at 2.59 to 3.22 Å"}, "shortest_distances_of_other_pairs_Å": {"K–K": 3.66, "K–Sb": 3.7}, "lowest_mixture_of_other_formulas": [{"formula": "KSbF4", "space_group": "Pmmn", "share_of_atoms": 0.75, "formation_energy_eV_per_atom": -2.741, "structure_is_from": "the Materials Project"}, {"formula": "KF", "space_group": "Fm-3m", "share_of_atoms": 0.25, "formation_energy_eV_per_atom": -2.929, "structure_is_from": "the Materials Project"}], "energy_above_that_mixture_meV_per_atom": -40}, "measured": ["Measured at an unlisted temperature: a = 6.264 Å, b = 13.697 Å and c = 6.510 Å (Kristallografiya 37, 735, 1992; COD 1535836). The relaxed volume is 3.1% smaller. In the measured cell, the relaxed fractional coordinates put every atom within 0.13 Å of its measured place.", "Measured: volume 17.45 Å³/atom (diffraction).", "Measured: volume 17.31 Å³/atom (diffraction)."], "notes_on_the_results": {"notes": ["DFT reaches this structure both by itself and after a learned potential has taken the relaxation's first steps. No distortion of lower symmetry was looked for, except any that an order of spins or orbitals brings, so the crystal may be unstable against one.", "Another structure of this formula, in space group P2_1/c, lies 1 meV per atom below the crystal, which counts as a tie, and its volume is about 2% larger.", "The relaxed crystal is itself among the listed phases, one from the Materials Project, and the Materials Project or the COD lists a sample in its space group.", "No moments survive from a start with parallel spins.", "The band gap is indirect, from a point near k = (0.27, 0, 0) to a point near k = (0, 1, 0.2). The least direct gap lies at a point near k = (0, 1, 0.18). Here k is in the reciprocal axes of the conventional cell."]}, "run_times": {"relaxation_and_ground_state": ["r²SCAN single point, 4 runs (16 atoms): from 9 s (36 k-points) to 17 s (36 k-points, spin-polarised) on 4 vCPUs (AMD EPYC), summing to 57 s.", "r²SCAN relaxation, 2 runs (16 atoms, 36 k-points): 15 s (6 steps) and 17 s (7 steps) on 4 vCPUs (AMD EPYC).", "r²SCAN single point with band energies (16 atoms, 36 k-points, bands at 65 k-points): 9 s on 16 vCPUs (AMD EPYC).", "r²SCAN single point with band energies (16 atoms, 36 k-points, bands at 15 k-points): 13 s on 4 vCPUs (AMD EPYC).", "r²SCAN+SOC single point with band energies (16 atoms, 36 k-points, bands at 13 k-points): 17 s on 16 vCPUs (AMD EPYC).", "Together these used 14 vCPU-minutes."]}}